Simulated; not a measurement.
{"formula": "N2S3O2", "space_group": "C2/c", "property": "electric field gradients and quadrupole couplings", "method": {"name": "r²SCAN+rVV10", "program": "dft", "known_error": "In our tests on 74 crystals, 83 quadrupole couplings of various elements lay typically 10% from the measured ones, and within 25% four times in five, though small ones can be far off."}, "notes": ["The gradients are for atoms at rest. Vzz is the tensor's principal value of largest size. A coupling is the size of eQVzz/h, for the isotope's tabulated quadrupole moment Q (Stone, IAEA, INDC(NDS)-0833, 2021). A site's number counts its element's sites in the structure's order."], "caution": "Some of these results are doubtful; see the notes after them.", "structure": {"cell": {"a": 16.301, "b": 4.502, "c": 6.375, "beta": 97.16}, "sites": [["N", "8f", 0.0703, 0.1387, 0.1924], ["S", "4e", 0, 0.3746, 0.25], ["S", "8f", 0.1552, 0.2304, 0.1299], ["O", "8f", 0.1721, 0.4493, 0.6215]], "relaxed_in": "r²SCAN+rVV10", "starting_structure": "a measured one from the Crystallography Open Database"}, "values": {"sites": {"N": {"Vzz_1e21_V_per_m2": -6.67, "asymmetry": 0.46, "Vzz_axis": "at 56° to its shortest bond (to S)", "isotope": "14N", "quadrupole_coupling_size_MHz": 3.3, "highest_NQR_line_MHz": 2.85}, "S1": {"Vzz_1e21_V_per_m2": -22.1, "asymmetry": 0.79, "isotope": "33S", "quadrupole_coupling_size_MHz": 37.1, "highest_NQR_line_MHz": 20.4}, "S2": {"Vzz_1e21_V_per_m2": -12.2, "asymmetry": 0.8, "isotope": "33S", "quadrupole_coupling_size_MHz": 20.4, "highest_NQR_line_MHz": 11.3}, "O": {"Vzz_1e21_V_per_m2": -10.4, "asymmetry": 0.74, "isotope": "17O", "quadrupole_coupling_size_MHz": 6.44, "highest_NQR_line_MHz": 1.78}}}, "ground_state": {"method": "r²SCAN+rVV10", "program": "dft", "energy_above_hull_meV_per_atom": 309, "magnetic_order": "none"}, "notes_on_the_results": {"notes": ["By Löwdin's projections, N's p orbital along the axis of Vzz holds 1.58 electrons, and the two across it 1.24 each on average. These counts move charge from anions to cations, so they compare only between sites with like neighbours, and to about 0.03 electron. In our tests such counts followed large changes of a gradient, but not always those of about 10%.", "Where the asymmetry is near 1, Vzz's sign and axis say little.", "The remaining notes are on the crystal's structure and ground state.", "Learned potentials relaxed some other structures of this formula and put them higher, and DFT didn't calculate them, so one may still be lower.", "In our tests on crystals of molecules, so narrow a gap in r²SCAN+rVV10 was typically 25 to 40% narrower than HSE06's, which may itself be too narrow."]}, "run_times": {"this_property": ["r²SCAN+rVV10 single point with electric field gradients (14 atoms, 196 k-points): 7 s on 16 vCPUs (Intel Xeon).", "r²SCAN+rVV10 single point (14 atoms, 196 k-points): 10 s on 16 vCPUs (Intel Xeon).", "Together these used 4.5 vCPU-minutes."]}}